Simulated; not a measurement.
{"formula": "GaPSe2S2", "space_group": "P1", "property": "band gap under pressure", "method": {"name": "r²SCAN+rVV10, from cells of slightly less and more volume with the shape and atoms relaxed, at 0 K", "program": "dft", "known_error": "In our tests of r²SCAN on nine mostly stiff crystals without moments, the gap's dE/d ln V was on average 1.0 eV from the measured one and its dE/dP 7 meV per GPa, though a soft crystal's error per GPa can be many times that."}, "notes": ["The remaining notes are on the crystal's structure and ground state.", "The gap in r²SCAN+rVV10 is typically 20 to 30% too narrow, by our tests."], "caution": "Some of these results are doubtful; see the notes after them.", "structure": {"cell": {"a": 5.628, "b": 5.631, "c": 5.941, "alpha": 117, "beta": 117.19, "gamma": 90.33}, "sites": [["Ga", "1a", 0, 0, 0], ["P", "1a", 0.2349, 0.7563, 0.4998], ["Se", "1a", 0.3641, 0.4119, 0.2489], ["Se", "1a", 0.5903, 0.123, 0.7521], ["S", "1a", 0.1395, 0.6455, 0.7394], ["S", "1a", 0.897, 0.8554, 0.2585]], "relaxed_in": "r²SCAN+rVV10", "starting_structure": "a calculated one from the Open Quantum Materials Database"}, "values": {"gap_slope_with_pressure_meV_per_GPa": -119, "gap_slope_with_log_volume_eV": 3.08, "least_direct_gap_slope_with_log_volume_eV": 0.6, "hydrostatic_bulk_modulus_GPa": 26.0}, "ground_state": {"method": "r²SCAN+rVV10", "program": "dft", "energy_above_hull_meV_per_atom": 2, "band_gap_eV": 2.05, "magnetic_order": "none"}, "notes_on_the_results": {"notes": ["With 2% less and more volume (steps of 0.02 in ln V), and the shape and atoms relaxed, the pressure changes by +0.55 and −0.49 GPa, which is a bulk modulus of 26.0 GPa. Each 1% of volume changes a by 0.53%, b by 0.55% and c by 0.15%, and the angles too.", "The r²SCAN+rVV10 gap changes by −62 meV when squeezed and by +61 meV when stretched, so dE/d ln V is 3.08 eV and dE/dP is −118.8 meV per GPa.", "The least direct gap changes by −13 meV when squeezed and by +11 meV when stretched, so its dE/d ln V is 0.60 eV and its dE/dP is −23.3 meV per GPa.", "A slope of under 1 eV in the volume is within the method's error, so even its sign is unsure."]}, "run_times": {"this_property": ["r²SCAN+rVV10 relaxation in a fixed cell, 11 runs (6 atoms, 294 k-points): from 15 s (1 step) to 37 s (5 steps) on 16 vCPUs (AMD EPYC), summing to 5.1 min.", "r²SCAN+rVV10 single point with band energies, 3 runs (6 atoms, 4×4×4 k-mesh): from 18 s (bands at 126 k-points) to 20 s (bands at 121 k-points) on 4 vCPUs (AMD EPYC), summing to 58 s.", "Together these used 85 vCPU-minutes."]}}